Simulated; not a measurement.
{"formula": "Bi5Nb2O12", "space_group": "C2/m", "property": "surface energy and band edges", "of": {"face": "(0 0 1)", "terminations": ["BiO, with O at 0.08 Å beneath it as cut", "Bi, with 2 O at 0.49 Å beneath it as cut"]}, "method": {"name": "r²SCAN on a slab, with HSE06 for the band edges that are marked so", "program": "dft"}, "notes": ["The cut breaks 15.4 Bi–O (2.27 to 2.51 Å) bonds per nm², for the two new faces together.", "The slab's two sides differ, so its energy and stress are their means, and any pair of numbers is in the order of the terminations.", "The slab is bare and stoichiometric. A learned potential (PET-OMat) chose its cut and starting positions, from which r²SCAN relaxed it, with its middle held.", "The values leave out spin–orbit coupling.", "The remaining notes are on the crystal's structure and ground state.", "With spin–orbit coupling a gap in r²SCAN is usually too narrow, so it needn't be nearer the real one than the gap without.", "r²SCAN can choose the wrong magnetic order, or give one to a crystal that really has none."], "caution": "Some of these results are doubtful; see the notes after them.", "structure": {"cell": {"a": 12.875, "b": 6.05, "c": 7.683, "beta": 108.34}, "sites": [["Bi", "2a", 0, 0, 0], ["Bi", "4i", 0.3023, 0, 0.1495], ["Bi", "4i", 0.3116, 0, 0.6859], ["Nb", "4h", 0, 0.2326, 0.5], ["O", "4i", 0.008, 0, 0.3144], ["O", "4i", 0.4971, 0, 0.6746], ["O", "8j", 0.1522, 0.2512, 0.082], ["O", "8j", 0.16, 0.2562, 0.5991]], "relaxed_in": "r²SCAN", "starting_structure": "a calculated one from the Alexandria database", "slab": {"atoms": 114, "thickness_A": 21.9, "surface_cell": {"a": 6.05, "b": 12.87, "gamma": 90.0}}}, "values": {"mean_surface_energy_J_per_m2": null, "ionisation_energy_eV": null, "electron_affinity_eV": null}, "ground_state": {"method": "r²SCAN", "program": "dft", "energy_above_hull_meV_per_atom": 111, "magnetic_order": "antiferromagnetic"}, "notes_on_the_results": {"notes": ["The slab, or the cell that it's set against, may not have kept the crystal's state of spins and orbitals, since the slab has under a quarter of that cell's gap. So its figures are unreliable, and none is given as a value.", "The remaining notes are on the crystal's structure and ground state.", "The ground state's band edges weren't searched for again with spin–orbit coupling, so its gap with that may be too wide.", "Where a spin is spread over several atoms, as here, the gap in r²SCAN was typically about half of HSE06's in our tests."], "on_the_method": {"known_error": "None applies, since it gives no value."}}, "run_times": {"this_property": ["The learned potential PET-OMat, first guess at the structure, which DFT may not use (38 atoms): 12 s on 4 vCPUs (Intel Xeon).", "The learned potential PET-OMat, screening and relaxations of candidate slabs, 5 runs: from 9 s (at most 96 atoms) to 18 min (at most 200 atoms, 9 faces) on 16 vCPUs (AMD EPYC), summing to 31 min.", "r²SCAN relaxation in a fixed cell, 7 runs (spin-polarised, cell with vacuum): from 4.5 min (114 atoms, 15 k-points, 2 steps) to 16 min (114 atoms, 8 k-points, 9 steps) on 16 vCPUs, summing to 57 min.", "r²SCAN relaxation in a fixed cell, 2 runs (76 atoms, 8 k-points, spin-polarised, cell with vacuum, 8 steps): 10 to 11 s each on one H100 GPU.", "r²SCAN relaxation in a fixed cell (190 atoms, 15 k-points, spin-polarised, cell with vacuum, 9 steps): 20 min on 32 vCPUs (Intel Xeon).", "r²SCAN single point, 13 runs (spin-polarised): from 36 s (38 atoms, 100 k-points) to 21 min (114 atoms, 45 k-points, cell with vacuum) on 16 vCPUs, summing to 80 min.", "r²SCAN single point, 2 runs (38 atoms, 75 k-points): 45 s and 59 s (spin-polarised) on 4 vCPUs.", "r²SCAN single point (190 atoms, 28 k-points, spin-polarised, cell with vacuum): 20 min on 32 vCPUs (Intel Xeon).", "r²SCAN single point with band energies, 4 runs (spin-polarised): from 12 s (38 atoms, 24 k-points, bands at 1 k-point) to 28 min (114 atoms, 45 k-points, bands at 14 k-points, cell with vacuum) on 16 vCPUs, summing to 48 min.", "HSE06 single point with band energies (38 atoms, 24 k-points, bands at 6 k-points, spin-polarised): 1.7 min on 32 vCPUs (AMD EPYC).", "HSE06 single point (114 atoms, 3 k-points, spin-polarised, cell with vacuum): 19 min on 16 vCPUs (Intel Xeon).", "HSE06 single point, 2 runs (spin-polarised, cell with vacuum): 17 min (76 atoms, 8 k-points) and 41 min (114 atoms, 6 k-points) on 32 vCPUs (Intel Xeon).", "Together these used 116 vCPU-hours and 21 s of an H100.", "These runs were for 3 cuts of its faces together."]}}